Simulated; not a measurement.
{"material": "amorphous Hf₇₀Al₂₂Zr₈ oxide", "nominal_atomic_percent": {"Al": 7.61, "Hf": 24.22, "O": 65.4, "Zr": 2.77}, "how_its_cells_were_made": "The learned potential PET-MAD-S 1.6 cooled 6 melts of about 100 atoms (starting temperature 4000 to 4500 K) at 88 to 270 K/ps, with its pressure corrected to DFT's, to 45% of their starting temperature, and then to 300 K in a few ps. VASP, in r²SCAN+rVV10 without spin, then relaxed each glass's atoms and volume at 0 K. Springs kept the hot anions from pairing. So fast a quench leaves more disorder than a real glass has, and the composition may really crystallise or unmix.", "cell": "Number 4 of 6. One cell's values scatter about the glass's.", "atoms_in_the_cell": {"Al": 6, "Hf": 24, "O": 63, "Zr": 3}, "structure": {"method": "A learned potential's quench, last relaxed in r²SCAN+rVV10 by our DFT code.", "cubic_cell_side_angstrom": 10.383, "positions_angstrom": {"Al": [[0.35, 6.27, 1.27], [5.96, 2.8, 0.6], [10.35, 8.37, 3.76], [6.55, 5.71, 0.6], [7.4, 5.44, 8.09], [3.16, 1.81, 0.31]], "Hf": [[5.57, 3.38, 4.1], [8.85, 3.44, 10.18], [2.78, 1.67, 5.43], [6.89, 0.77, 5.32], [2.28, 3.53, 8.56], [7.53, 0.36, 9.33], [9.86, 3.01, 7.18], [0.48, 0.85, 9.66], [4.83, 9.37, 7.46], [2.7, 8.71, 5.06], [9.97, 10.37, 6.55], [5.2, 0.43, 2.62], [5.37, 7.61, 3.27], [4.58, 8.69, 0.1], [8.33, 6.15, 3.38], [4.31, 6.1, 6.85], [8.78, 3.24, 4.23], [1.73, 10.09, 2.17], [0.96, 3.47, 2.15], [3.6, 5.58, 0.43], [8.43, 0.66, 2.24], [9.0, 7.76, 9.15], [2.84, 5.52, 3.85], [1.77, 8.27, 8.99]], "O": [[0.32, 2.98, 9.14], [0.25, 7.18, 10.18], [5.03, 2.58, 2.22], [5.71, 7.43, 7.28], [5.94, 9.37, 5.72], [5.99, 9.39, 9.21], [5.28, 4.48, 0.3], [6.19, 0.78, 7.45], [6.41, 2.8, 5.9], [4.03, 7.06, 4.87], [1.48, 1.67, 1.28], [8.6, 9.35, 10.33], [3.35, 10.31, 6.25], [4.83, 1.43, 4.51], [3.1, 7.81, 7.1], [9.21, 1.2, 8.22], [9.88, 4.7, 3.35], [3.28, 5.37, 8.61], [9.3, 7.29, 4.87], [1.06, 4.42, 7.17], [8.41, 9.18, 7.75], [2.86, 7.49, 0.19], [7.32, 1.96, 3.56], [1.83, 5.54, 1.99], [8.46, 9.78, 5.34], [3.63, 0.24, 1.2], [9.13, 1.48, 0.39], [6.94, 10.05, 3.39], [0.99, 1.68, 6.43], [1.59, 6.43, 5.11], [3.45, 9.46, 8.96], [5.58, 8.91, 1.73], [7.46, 4.0, 1.08], [9.78, 7.2, 2.41], [0.68, 9.13, 5.37], [6.67, 0.97, 1.01], [8.89, 1.78, 5.75], [1.21, 9.62, 0.26], [10.18, 4.62, 0.79], [9.26, 4.41, 5.84], [2.14, 0.63, 3.92], [2.22, 3.53, 3.77], [8.36, 6.59, 7.23], [2.61, 3.69, 0.31], [0.32, 7.33, 7.79], [10.02, 9.87, 2.77], [5.25, 6.84, 10.33], [9.79, 2.2, 2.81], [7.73, 6.21, 9.69], [7.04, 2.48, 9.38], [2.29, 1.52, 9.17], [4.29, 4.61, 5.11], [7.22, 4.49, 3.87], [6.95, 6.63, 2.05], [5.84, 4.81, 7.65], [4.12, 9.27, 3.64], [4.65, 2.19, 9.78], [1.71, 8.31, 3.2], [6.8, 7.0, 4.54], [4.28, 6.06, 2.47], [0.68, 9.81, 8.2], [8.56, 4.14, 8.31], [3.62, 2.81, 7.14]], "Zr": [[0.05, 6.07, 6.31], [5.56, 2.72, 7.86], [7.54, 8.1, 6.06]]}}, "density": {"method": "The volume that VASP's r²SCAN+rVV10 gave after the learned potential's quench.", "known_error": "It was 4% from the measured density (root mean square) in 45 oxide glasses and dense films.", "g_per_cm3": 8.5}, "thermal_conductivity": {"method": "Calculated by the harmonic theory of Allen and Feldman, in r²SCAN+rVV10 without spin, by our plane-wave PAW DFT code. That relaxed the cell's atoms again at its volume, to 0.003 eV/Å, and found its force constants by perturbation theory, at 500 eV and Γ. They were interpolated to 4×4×4 wavevectors, with the long-ranged forces of the Born charges. A mode's diffusivity sums its couplings to the others by the heat flux, and we gave that sum's delta function a Gaussian's standard deviation of 1.3 meV, which is four spacings of the lower half of the modes. The modes have Bose–Einstein statistics, and the structure is frozen at every temperature. Anharmonicity, the long free paths of sound waves, any electrons' heat and a film's interfaces are left out.", "known_error": "It usually reads low, and it failed its check on films. For about 55 bulk oxide glasses at room temperature, it gave a median 0.8 of the measured value, and 0.65 to 1.1 for eight in ten. About a quarter of those were measured as diffusivities, which we multiplied by our own heat capacities. For 19 oxide and nitride films the median was 0.8 too, but that range was 0.5 to 1.6, and it predicted the changes between one laboratory's films no better than assuming none. In–Zn and In–Ga–Zn oxides read 0.45 to 0.75, and no oxide of Hf or Zr could be checked. Other temperatures are nearly unchecked, and the cold values can be much lower still, as Si₃N₄'s was at 100 K.", "at_300_k_w_per_m_k": 0.858, "along_x_y_and_z_at_300_k_w_per_m_k": [0.84, 0.876, 0.857], "by_temperature_w_per_m_k": {"100 K": 0.377, "150 K": 0.546, "200 K": 0.682, "250 K": 0.784, "300 K": 0.858, "400 K": 0.951, "500 K": 1.0, "600 K": 1.04}}, "dielectric_response": {"method": "Perturbation theory in r²SCAN+rVV10 by our DFT code, on a shifted 2×2×2 mesh, with the ions' part from the harmonic modes at Γ. One soft mode can dominate that part in a cell.", "known_error": "These weren't themselves checked against measurements. In 356 oxide cells both constants were a median 2% above those of a method in VASP, whose static constant erred by about 25% against measured oxides. That one was 1.6 to 1.8 times too high for five of nine films with much La or Zr, and only 0.4 to 0.6 of the four highest measured constants, those of Nb₂O₅, SrTa₂O₆, LaLuO₃ and a bismuth borate.", "electronic_dielectric_constant": 4.29, "static_dielectric_constant": 18.9, "mean_born_charges_e": {"Al": 3.11, "Hf": 4.91, "O": -2.41, "Zr": 5.18}}, "notes_on_the_results": {"remarks": ["1 of the 6 melts showed Bragg peaks at first, and ended amorphous only when cooled again, faster."]}, "run_times": ["r²SCAN+rVV10 relaxation, perturbation theory with a field and Allen–Feldman sums in our DFT code (96 atoms): 619 s on 16 vCPUs (AMD EPYC)."]}